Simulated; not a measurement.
{"material": "amorphous Ti₇₃Bi₂₇ oxide", "nominal_atomic_percent": {"Bi": 9.42, "O": 65.1, "Ti": 25.48}, "how_its_cells_were_made": "The learned potential PET-MAD-S 1.6 cooled 6 melts of about 102 atoms (starting temperature 3400 to 3800 K) at 75 to 83 K/ps, with its pressure corrected to DFT's, to 45% of their starting temperature, and then to 300 K in a few ps. VASP, in r²SCAN+rVV10 without spin, then relaxed each glass's atoms and volume at 0 K. Springs kept the hot anions from pairing. So fast a quench leaves more disorder than a real glass has, and the composition may really crystallise or unmix.", "cell": "Number 3 of 6. One cell's values scatter about the glass's.", "atoms_in_the_cell": {"Bi": 10, "O": 67, "Ti": 26}, "structure": {"method": "A learned potential's quench, last relaxed in r²SCAN+rVV10 by our DFT code.", "cubic_cell_side_angstrom": 10.908, "positions_angstrom": {"Bi": [[0.27, 0.65, 0.85], [9.39, 9.68, 9.31], [7.14, 3.42, 5.29], [6.83, 3.77, 1.62], [8.86, 2.4, 9.25], [0.32, 9.74, 4.13], [6.38, 8.64, 7.91], [4.2, 4.47, 7.76], [3.2, 3.88, 1.84], [9.09, 7.59, 5.96]], "O": [[3.31, 8.71, 1.04], [4.13, 4.03, 4.04], [0.45, 9.4, 0.22], [3.35, 7.37, 9.74], [8.1, 7.15, 8.33], [2.78, 9.0, 7.03], [8.86, 2.15, 4.8], [4.7, 0.19, 7.59], [2.3, 5.51, 3.02], [5.79, 7.86, 0.52], [10.84, 0.72, 5.42], [0.25, 5.28, 10.03], [5.04, 2.85, 6.3], [4.51, 1.03, 4.46], [2.1, 5.96, 7.78], [10.36, 3.85, 2.92], [6.84, 1.38, 9.24], [1.41, 7.08, 0.49], [0.94, 7.89, 2.74], [7.3, 1.49, 6.56], [8.95, 7.41, 3.75], [6.79, 10.04, 1.64], [7.23, 10.87, 3.95], [1.74, 1.66, 8.64], [0.58, 3.62, 7.92], [10.69, 2.74, 10.43], [7.33, 9.53, 9.79], [1.5, 6.35, 5.49], [8.34, 9.94, 7.24], [6.64, 4.14, 7.89], [7.78, 4.86, 3.38], [6.57, 1.59, 1.21], [1.72, 10.68, 2.17], [2.52, 1.32, 6.23], [8.98, 0.55, 10.52], [3.79, 5.9, 1.03], [6.78, 7.53, 5.93], [9.95, 1.19, 7.61], [9.58, 7.64, 10.52], [1.0, 7.91, 8.95], [10.34, 1.0, 2.77], [2.65, 4.12, 6.06], [2.64, 1.93, 0.0], [6.45, 8.22, 3.26], [10.01, 6.0, 1.65], [8.71, 4.95, 9.52], [1.3, 3.84, 0.96], [10.54, 6.25, 7.47], [0.24, 8.64, 6.13], [9.9, 5.32, 5.25], [9.47, 9.22, 2.0], [2.83, 4.49, 9.7], [4.39, 6.39, 5.55], [9.04, 9.73, 4.81], [2.5, 10.14, 4.6], [4.42, 2.49, 8.8], [5.53, 6.7, 8.69], [2.55, 10.28, 9.57], [4.95, 0.1, 10.45], [4.94, 9.38, 5.53], [2.37, 2.13, 3.48], [8.71, 3.43, 0.81], [4.52, 10.66, 2.34], [6.42, 2.55, 3.5], [4.04, 7.79, 3.2], [0.44, 3.18, 5.54], [6.1, 5.12, 10.52]], "Ti": [[10.58, 7.89, 1.23], [0.62, 4.91, 6.44], [9.4, 5.59, 3.5], [2.99, 0.36, 3.23], [9.79, 6.35, 9.19], [7.02, 5.51, 8.94], [1.9, 6.13, 9.63], [10.4, 4.25, 1.04], [0.79, 1.88, 6.93], [2.15, 8.81, 10.42], [10.47, 2.28, 4.04], [4.88, 6.58, 10.61], [5.37, 7.82, 4.8], [1.42, 3.17, 9.74], [5.76, 1.63, 7.73], [3.53, 10.39, 6.19], [6.08, 0.78, 2.92], [2.54, 7.22, 2.09], [3.47, 1.0, 9.63], [8.03, 9.28, 3.17], [3.05, 5.47, 4.78], [1.47, 7.7, 7.12], [8.87, 0.43, 6.1], [6.69, 0.18, 10.78], [3.56, 2.52, 5.03], [5.12, 8.87, 1.9]]}}, "density": {"method": "The volume that VASP's r²SCAN+rVV10 gave after the learned potential's quench.", "known_error": "It was 4% from the measured density (root mean square) in 45 oxide glasses and dense films.", "g_per_cm3": 5.64}, "thermal_conductivity": {"method": "Calculated by the harmonic theory of Allen and Feldman, in r²SCAN+rVV10 without spin, by our plane-wave PAW DFT code. That relaxed the cell's atoms again at its volume, to 0.003 eV/Å, and found its force constants by perturbation theory, at 500 eV and Γ. They were interpolated to 4×4×4 wavevectors, with the long-ranged forces of the Born charges. A mode's diffusivity sums its couplings to the others by the heat flux, and we gave that sum's delta function a Gaussian's standard deviation of 1.1 meV, which is four spacings of the lower half of the modes. The modes have Bose–Einstein statistics, and the structure is frozen at every temperature. Anharmonicity, the long free paths of sound waves, any electrons' heat and a film's interfaces are left out.", "known_error": "It usually reads low, and it failed its check on films. For about 55 bulk oxide glasses at room temperature, it gave a median 0.8 of the measured value, and 0.65 to 1.1 for eight in ten. About a quarter of those were measured as diffusivities, which we multiplied by our own heat capacities. For 19 oxide and nitride films the median was 0.8 too, but that range was 0.5 to 1.6, and it predicted the changes between one laboratory's films no better than assuming none. In–Zn and In–Ga–Zn oxides read 0.45 to 0.75, and no oxide of Hf or Zr could be checked. Other temperatures are nearly unchecked, and the cold values can be much lower still, as Si₃N₄'s was at 100 K.", "cautions": ["Some of these results are doubtful; see the notes after them."], "at_300_k_w_per_m_k": 0.977, "along_x_y_and_z_at_300_k_w_per_m_k": [1.03, 0.946, 0.954], "by_temperature_w_per_m_k": {"100 K": 0.443, "150 K": 0.646, "200 K": 0.796, "250 K": 0.902, "300 K": 0.977, "400 K": 1.07, "500 K": 1.12, "600 K": 1.15}, "notes_on_the_results": {"cautions": ["In this cell, the Bragg reflections are near or over our limit for a glass, so there may be some crystalline order."]}}, "dielectric_response": {"method": "Perturbation theory in r²SCAN+rVV10 by our DFT code, on a shifted 2×2×2 mesh, with the ions' part from the harmonic modes at Γ. One soft mode can dominate that part in a cell.", "known_error": "These weren't themselves checked against measurements. In 356 oxide cells both constants were a median 2% above those of a method in VASP, whose static constant erred by about 25% against measured oxides. That one was 1.6 to 1.8 times too high for five of nine films with much La or Zr, and only 0.4 to 0.6 of the four highest measured constants, those of Nb₂O₅, SrTa₂O₆, LaLuO₃ and a bismuth borate.", "electronic_dielectric_constant": 5.73, "static_dielectric_constant": 41.0, "mean_born_charges_e": {"Bi": 4.68, "O": -2.74, "Ti": 5.25}}, "run_times": ["r²SCAN+rVV10 relaxation, perturbation theory with a field and Allen–Feldman sums in our DFT code (103 atoms): 618 s on 16 vCPUs (AMD EPYC)."]}